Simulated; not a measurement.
{"formula": "Y2Pd2In", "space_group": "P4/mbm", "property": "phonon spectrum", "method": {"name": "harmonic phonons by finite displacements in r²SCAN", "program": "The DFT code for the forces and phonopy 4.13 for the interpolation, with our own scripts for the force constants and sums", "known_error": "In our tests on crystals that r²SCAN makes metals without moments, the entropy at 298 K was typically 2% from the measured one and at worst 13% too low (13 crystals), the highest optical frequency at Γ, without any longitudinal shift, typically 4% and at worst 14% (14), and the zone's boundary wasn't tested."}, "notes": ["The force constants are from frozen waves at 7 distinct wavevectors, on a superlattice that is at least 14 Å across.", "The electrons are smeared by 0.15 eV, which weakens any anomaly that comes from the Fermi surface.", "The sums over the modes are given whether or not the crystal survives to each temperature, and leave out anharmonicity, thermal expansion and the electrons' part.", "The k-points can move a metal's low modes far: in our tests a denser mesh raised one by half in one metal, and made a large imaginary one real in another.", "An instability that the Fermi surface causes between the calculated wavevectors could be missed, as could a weak one to a uniform strain.", "The Debye temperature is that of a Debye spectrum with the same mean frequency, and can lie far from the usual one, which rests on the sound waves.", "The dispersion's lines are in the reciprocal axes of the conventional cell, and run from Γ up to the wave that doubles the primitive cell. A point with * is interpolated, which is least sure for the lowest branches, and can make a real mode imaginary."], "caution": "The crystal's structure or ground state is in some doubt; see the notes after the results.", "values": {"has_imaginary_modes": false, "highest_frequency_cm-1": 179, "optical_frequencies_at_gamma_cm-1": [61, 62, 71, 71, 80, 89, 89, 89, 93, 93, 98, 103, 107, 110, 110, 115, 117, 134, 134, 140, 140, 147, 152, 152, 156, 175, 179], "frequencies_at_zone_boundary_cm-1": {"Z": [30, 40, 59, 67, 67, 70, 82, 82, 85, 91, 91, 97, 97, 103, 103, 104, 104, 104, 106, 125, 127, 139, 141, 141, 153, 163, 168, 168, 177, 178], "A": [36, 36, 67, 67, 68, 68, 81, 81, 81, 81, 93, 93, 94, 94, 105, 105, 110, 110, 115, 115, 141, 141, 142, 142, 156, 156, 167, 167, 179, 179], "R": [41, 41, 58, 58, 78, 78, 80, 80, 83, 83, 90, 90, 100, 100, 101, 101, 109, 109, 115, 115, 136, 136, 139, 139, 158, 158, 171, 171, 175, 175], "X": [47, 47, 50, 50, 66, 66, 80, 80, 82, 82, 86, 86, 89, 89, 98, 98, 125, 125, 125, 125, 127, 127, 131, 131, 142, 142, 167, 167, 169, 169], "M": [50, 50, 53, 53, 63, 63, 74, 74, 79, 79, 94, 94, 97, 97, 99, 99, 115, 115, 132, 132, 134, 134, 135, 135, 137, 137, 150, 150, 175, 175]}, "dispersion_cm-1": {"(ζ, 0, 0)": {"ζ = 0": [0, 0, 0, 61, 62, 71, 71, 80, 89, 89, 89, 93, 93, 98, 103, 107, 110, 110, 115, 117, 134, 134, 140, 140, 147, 152, 152, 156, 175, 179], "ζ = 1/4*": [25, 26, 44, 60, 62, 70, 71, 77, 83, 86, 87, 90, 92, 95, 102, 105, 113, 117, 119, 120, 131, 136, 137, 137, 141, 146, 157, 163, 173, 176], "ζ = 1/2": [47, 47, 50, 50, 66, 66, 80, 80, 82, 82, 86, 86, 89, 89, 98, 98, 125, 125, 125, 125, 127, 127, 131, 131, 142, 142, 167, 167, 169, 169]}, "(ζ, ζ, 0)": {"ζ = 0": [0, 0, 0, 61, 62, 71, 71, 80, 89, 89, 89, 93, 93, 98, 103, 107, 110, 110, 115, 117, 134, 134, 140, 140, 147, 152, 152, 156, 175, 179], "ζ = 1/4*": [29, 35, 57, 62, 65, 65, 71, 77, 79, 82, 87, 88, 93, 100, 102, 102, 114, 117, 121, 126, 131, 134, 136, 138, 140, 144, 151, 168, 169, 176], "ζ = 1/2": [50, 50, 53, 53, 63, 63, 74, 74, 79, 79, 94, 94, 97, 97, 99, 99, 115, 115, 132, 132, 134, 134, 135, 135, 137, 137, 150, 150, 175, 175]}, "(0, 0, ζ)": {"ζ = 0": [0, 0, 0, 61, 62, 71, 71, 80, 89, 89, 89, 93, 93, 98, 103, 107, 110, 110, 115, 117, 134, 134, 140, 140, 147, 152, 152, 156, 175, 179], "ζ = 1/4*": [49, 49, 64, 67, 72, 72, 73, 78, 82, 87, 87, 92, 94, 94, 104, 104, 106, 117, 122, 125, 129, 129, 144, 144, 154, 154, 159, 165, 170, 173], "ζ = 1/2": [30, 40, 59, 67, 67, 70, 82, 82, 85, 91, 91, 97, 97, 103, 103, 104, 104, 104, 106, 125, 127, 139, 141, 141, 153, 163, 168, 168, 177, 178]}}, "density_of_states": {"bin_width_cm-1": 10, "percent_of_modes": [0, 0, 0, 1, 3, 4, 7, 10, 11, 13, 5, 7, 7, 7, 7, 5, 6, 6]}, "mean_frequency_cm-1": 108, "mean_frequency_by_element_cm-1": {"Y": 125, "Pd": 100, "In": 89}, "debye_temperature_of_the_mean_frequency_K": 207, "widest_gap_cm-1": 0, "zero_point_energy_meV_per_atom": 20.1, "vibrational_free_energy_meV_per_atom": {"50 K": 19, "100 K": 12, "200 K": -15, "298 K": -55, "600 K": -220, "1000 K": -499}, "vibrational_entropy_J_per_K_mol_atoms": {"50 K": 6.7, "100 K": 18.2, "200 K": 33.6, "298 K": 43.2, "600 K": 60.4, "1000 K": 73.1}, "isochoric_heat_capacity_J_per_K_mol_atoms": {"50 K": 12.3, "100 K": 20.2, "200 K": 23.6, "298 K": 24.3, "600 K": 24.8, "1000 K": 24.9}, "isochoric_specific_heat_at_298_K_J_per_g_K": 0.241, "mean_on_site_force_constant_N_per_m": {"Y": 89, "Pd": 71, "In": 59}, "rms_displacement_along_one_axis_at_298_K_Å": {"Y": 0.094, "Pd": 0.103, "In": 0.109}, "rms_displacement_along_one_axis_at_0_K_Å": {"Y": 0.042, "Pd": 0.043, "In": 0.043}, "rms_displacement_by_axis_at_298_K_Å": {"Y": {"c": 0.085, "perpendicular to c": 0.098}, "Pd": {"c": 0.107, "perpendicular to c": 0.101}, "In": {"c": 0.133, "perpendicular to c": 0.094}}}, "structure": {"cell": {"a": 7.709, "c": 3.701}, "sites": [["Y", "4g", 0.1746, 0.6746, 0], ["Pd", "4h", 0.3726, 0.8726, 0.5], ["In", "2b", 0, 0, 0.5]], "relaxed_in": "r²SCAN", "starting_structure": "a calculated one from the Materials Project"}, "ground_state": {"method": "r²SCAN", "program": "dft", "energy_above_hull_meV_per_atom": 0, "magnetic_order": "none"}, "notes_on_the_results": {"notes": ["The zone's boundary is listed only where a wave doubles the cell. The softest mode there has 88% of its kinetic energy on In and 12% on Y, and moves the atoms mostly along c. In moves furthest.", "The spectrum has no gap wider than 6 cm⁻¹.", "The remaining notes are on the crystal's structure and ground state.", "Learned potentials relaxed some other structures of this formula and put them higher, and DFT didn't calculate them, so one may still be lower."]}, "run_times": {"this_property": ["r²SCAN single point (10 atoms, 512 k-points): 48 s on 4 vCPUs (Intel Xeon).", "r²SCAN single point, 33 runs: from 43 s (10 atoms, 512 k-points) to 6.8 min (40 atoms, 128 k-points) on 16 vCPUs, summing to 84 min.", "phonopy, phonon spectrum and thermal properties from given force constants (10 atoms): 1 s on 4 vCPUs (Intel Xeon).", "phonopy, phonon density of states from given force constants (10 atoms): 1 s on 4 vCPUs (Intel Xeon).", "phonopy, phonon dispersion from given force constants (10 atoms): 1 s on 4 vCPUs (Intel Xeon).", "Together these used 22 vCPU-hours."]}}